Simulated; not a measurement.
{"fragment": "I", "formula": "I", "face": "δ-Ni₂Si(100)", "about": "Part of a network of reactions for the thermal atomic layer deposition of Ni2Si on itself. The slab was cut from the crystal at rev-vdW-DF2's lattice (a = 5.016, b = 3.715, c = 7.040 Å), and is 6.9 Å thick, with its lowest 44% of atoms held and Ni outermost. In rev-vdW-DF2 it had the lowest surface energy, by only 1 to 3%, of 57 endings of 9 low-index faces that aren't polar, each in its smallest cell, at chemical potentials midway between those of the film's equilibria with its two neighbouring solids. In rev-vdW-DF2's tests of this slab with Cl, CO and an adatom, a finer k-mesh than the energies' moved an energy of adsorption by up to 0.007 eV (0.5%), a wider cell (where the site was the same) by 0.009 eV (0.7%), and more held layers by 0.07 eV (5.0%), where the percentages are of those energies' mean size. The film is taken to be this form of the crystal, though it may grow in another, or be amorphous.", "method": "Plane-wave PAW DFT. rev-vdW-DF2 made the structures and vibrations, from starts that learned potentials proposed, and r²SCAN+rVV10, optB88-vdW and RPBE are single points on those structures. optB88-vdW is close kin to rev-vdW-DF2, so their agreement shows little, and RPBE has no dispersion, so it binds large fragments too weakly. A star marks what is adsorbed. Each fragment is alone in its cell on a clean face, where a film that grows is crowded and rough. Energies are electronic, with no zero-point energy unless they say so. The slab is Ni48Si24, with its lowest 32 atoms held, in a cell of 1.05 nm² by 22.5 Å, with a dipole correction. Its k-mesh is 2×2 shifted for structures and 3×3 for energies, which are extrapolated from a Gaussian smearing of 0.2 eV. Each energy had a search for lower electronic states. rev-vdW-DF2's also tested for a magnet, and the other methods have spin only where it found one. Free molecules and solids were relaxed in rev-vdW-DF2 too, in cells and meshes of their own, and each method has one cutoff for them and the slab. Atoms count as bonded within 1.22 times the sum of their covalent radii plus 0.1 Å, and hollows of different stacking aren't told apart. Wavenumbers are with the slab held still, so by the reduced mass the stretch of a bond to one of its atoms is too low, by up to about half where that atom is much the lighter.", "search": "The learned potential PET-MAD relaxed 32 starts, which were made by docking it at random sites. Another learned potential relaxed 48 more starts. DFT relaxed 3 of the proposed structures.", "known_errors": ["Against 9 binding energies of H, O and small molecules on Ru, Rh and Ir, derived from measurements, the mean absolute error was 0.33 eV (29% of the mean size) in rev-vdW-DF2, 0.49 (43%) in r²SCAN+rVV10, 0.33 (29%) in optB88-vdW and 0.29 (25%) in RPBE. In rev-vdW-DF2, all of them were too strong. RPBE's error is mostly that of NH₃ and two alkanes, which it binds too weakly or not at all. In rev-vdW-DF2, 7 differences between them of over 0.2 eV (0.61 on average) were 25% off, and 100% had the right sign. So rev-vdW-DF2 missed our pass mark (0.2 eV and 25%, with differences under 50% off and 85% right in sign). Trends between faces are barely tested. No measured case had a halogen, a precursor or a large ligand, or was on Mo or a compound.", "A random 75 early fragments were searched again, about three times as hard and from another seed. In rev-vdW-DF2 that found a state over 0.1 eV lower (3% of a mean formation energy) in 6 of them, by at most 0.8 eV. The larger ones among them had had about 50 to 65 starts on PET-MAD, where later ones have 112."], "adsorption_energy_eV": {"reaction": "I(g) → I*", "unpaired_electrons_in_the_gas": 1, "rev-vdW-DF2": -3.11, "r²SCAN+rVV10": -3.24, "optB88-vdW": -3.06, "RPBE": -2.54, "range": "0.70 eV, 23% of their mean size (0.18 eV without RPBE)", "signs": "agree"}, "formation_energy_eV": {"reaction": "HI(g) → I* + 0.5 H2(g)", "rev-vdW-DF2": -1.99, "r²SCAN+rVV10": -2.14, "optB88-vdW": -1.98, "RPBE": -1.5, "range": "0.64 eV, 34% of their mean size (0.16 eV without RPBE)", "signs": "agree"}, "desorption": {"about": "Whole, by detailed balance with an ideal gas, assuming that every collision sticks with no barrier, on 15 sites a nm². It may react sooner. The adsorbate's atoms vibrate harmonically on a rigid slab, with imaginary modes and those under 50 cm⁻¹ raised to that, which understates the entropy of what is loosely bound.", "°C": [200, 300, 400], "rev-vdW-DF2_zero_point_change_on_adsorbing_eV": 0.02, "free_energy_of_adsorption_at_10_Pa_eV": {"rev-vdW-DF2": [-2.11, -1.9, -1.7], "r²SCAN+rVV10": [-2.23, -2.02, -1.82], "optB88-vdW": [-2.06, -1.85, -1.65], "RPBE": [-1.53, -1.33, -1.12]}, "log10_rate_constant_per_s": {"rev-vdW-DF2": [-18.6, -12.9, -8.9], "r²SCAN+rVV10": [-19.9, -14.0, -9.8], "optB88-vdW": [-18.1, -12.5, -8.5], "RPBE": [-12.5, -7.8, -4.6], "range": [7.4, 6.2, 5.2], "range_without_RPBE": [1.8, 1.5, 1.3]}}, "in_rev-vdW-DF2": {"bonded": "I to 2 Ni", "bonds_to_the_slab_Å": {"I1–Ni(s)": [2.56, 2.56]}, "bader_charge_e": -0.22, "work_function_eV": {"clean": 4.95, "with_it": 5.04}, "d_band_centre_of_the_bonded_atoms_when_clean_eV": -1.33, "largest_move_of_a_slab_atom_Å": 0.34, "wavenumbers_cm-1": "35 85 113", "poses_and_their_eV_above_it_on_the_structures_mesh": [["I to 2 Ni", 0.0], ["I to 2 Ni", 0.23], ["I to 1 Ni and 1 Si", 0.48]], "structure_Å": "I1 0.00 0.00 1.95; Ni(s) -1.10 1.33 0.06; Ni(s) 1.39 -1.02 0.06"}, "run_times": ["a search for a fragment's poses with the learned potential PET-MAD (73 atoms): 57 s on 16 vCPUs (AMD EPYC).", "relaxations with a learned potential, and not DFT (73 atoms): 3 s on one shared H100.", "rev-vdW-DF2 relaxation of a slab, 4 runs (72 to 73 atoms): 23 to 168 s each on 16 vCPUs (AMD EPYC, Intel Xeon).", "rev-vdW-DF2 single point on a slab, with a search for lower electronic states, 3 runs (72 to 73 atoms): 21 to 225 s each on 16 vCPUs (AMD EPYC).", "r²SCAN+rVV10 single point on a slab, with a search for lower electronic states, 2 runs (72 to 73 atoms): 89 to 120 s each on 16 vCPUs (AMD EPYC).", "optB88-vdW single point on a slab, with a search for lower electronic states, 2 runs (72 to 73 atoms): 32 to 44 s each on 16 vCPUs (AMD EPYC).", "RPBE single point on a slab, with a search for lower electronic states, 2 runs (72 to 73 atoms): 26 to 124 s each on 16 vCPUs (AMD EPYC, Intel Xeon).", "rev-vdW-DF2 force constants of an adsorbate by finite differences in the DFT code (73 atoms): 79 s on 16 vCPUs (AMD EPYC)."]}